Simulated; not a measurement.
{"property": "capture of carriers at a defect's level", "host": "monoclinic HfO₂", "formula": "HfO2", "space_group": "P2_1/c", "defect": "Si on a site of Hf next to an interstitial H", "symbol": "Si_Hf–H_i", "level": "(0/-1)", "series": ["Capture at the levels of Si_Hf–H_i in monoclinic HfO₂", "Capture at the (0/-1) level of Si_Hf in monoclinic HfO₂, alone and with a neighbouring defect", "Capture at the (0/-1) level of H_i in monoclinic HfO₂, alone and with a neighbouring defect"], "method": "Every value is calculated by DFT, and not measured, in our plane-wave PAW DFT code. Each is under its method's name: the screened hybrid HSE06; DD-r²SCAN, which is r²SCAN with a share of 1/ε∞ = 0.22 of unscreened exact exchange; the middle-range hybrid HISS; or plain r²SCAN, whose gap is too narrow. The cell has 144 sites, on r²SCAN's lattice, with one mean-value k-point and smooth cutoffs centred on 510 eV (HSE06 and HISS) and 540 eV (DD-r²SCAN and r²SCAN). Each charge's start came from a search of many sites, shapes and spins in r²SCAN and HSE06, on an earlier build. HSE06 relaxed those starts. To find two states that a downhill path joins, one charge's structure is then given the other charge and relaxed. Each method relaxed both states at those spins, and followed each along the line through the minima, with closed shells kept unpolarised. Lower electronic states were searched for at both minima's structures, and not at the other points. The points take a looser SCF tolerance than the default, which moved a test's energy by under 0.2 meV. Where the carrier leaves its orbital on the defect, the difference of the two curves is extended as a straight line. Levels have Kumagai and Oba's correction (Phys. Rev. B 89, 195205), and count from that method's own band edges. The ions beyond the cell are added, as a second vibration that a point charge displaces, to the relaxation energies, Huang–Rhys factors, light, barriers and cross-sections. Cross-sections follow Alkauskas, Yan and Van de Walle (Phys. Rev. B 90, 075202), on each method's anharmonic curves. All take HSE06's electron–phonon coupling with the bands within 26 meV of the edge, uncorrected for the cell's charge, and a point charge's Sommerfeld factor at HSE06's harmonic mean mass. That analysis is by our own code. There is no spin–orbit coupling, dispersion term, vibrational entropy or narrowing of the gap by vibrations.", "lab_check": {"result": "This kind missed most of the marks that were set before it was compared with measurements. Only its levels passed. The figures are HSE06's, mostly for Si, Ge and GaN, and no gate oxide or silicon nitride was checked.", "levels": "Passed in HSE06 and DD-r²SCAN, and missed in the other two. 55 of 57 were found, and missed by 0.13 eV on average (10% of the gap), and by up to 0.67. DD-r²SCAN's missed by 0.13, HISS's by 0.18 and r²SCAN's by 0.28. Differences within a host missed by 0.14 eV, which is 90% of their mean size, though those over 0.2 eV had the right sign in 93% of pairs. The only three in oxides (Ga₂O₃ and ZnO) were all about 0.4 eV too shallow (34 to 71% of their depth). HSE06's gaps of GaN and AlN are 8% too narrow, and the other hybrids' 5 to 16% too wide. Oxides' gaps may be further off.", "relaxation_energies": "Missed. 20 were too large by 0.17 eV on average (53% of the measured mean), as an offset and not a factor, and the other hybrids' were larger still. In GaN about 0.07 eV of that comes from how the measured ones are defined. Changes within a host were good to 28%, and those over 0.1 eV had the right sign in 96% of pairs. Ten phonon energies were 37% too low, largely as they leave out the ions beyond the cell.", "light": "Missed. All 16 energies were too low, by 0.45 eV on average (17%; DD-r²SCAN's missed by 12% and HISS's by 11%) and by up to 1.3 in ZnO, though changes over 0.2 eV within a host all had the right sign. Ten widths in GaN were within 11% on average, but their order was unreliable.", "cross_sections": "Missed badly. 30 of 44 got a value. The 16 that release under three times their relaxation energy were off by a median factor of 10, and by up to 10⁵. The other 14 were off by a median factor of about 6,000, and by up to 10¹⁰ or more, nearly all too low, as were all 7 at attractive centres.", "barriers": "Missed. The cross-sections' own had a value for only 11, which missed by 0.02 eV on average, or as much as their size. Of the 16 classical barriers on the curves, 8 were under 0.1 eV, and the rest were 0.12 to 2.3 eV. So a high barrier or a small cross-section here doesn't show that the real capture is slow."}, "known_error": "A random sample, of 69 levels of 25 defects, was repeated in HSE06 in a cell about twice as large, at one k-point. In gaps over 2 eV the levels moved by 0.3% of the gap on average, the relaxation energies by 1.5% of their mean and the barriers by 5% of theirs. In narrower gaps those were 1.3%, 7% and 27%, the last mostly in a few cases. Cross-sections typically moved under twofold, but at worst by over 10⁵ (in Ge). By the later, fuller set of those repeats, about one in nine distances between the minima, and one in seven Huang–Rhys factors, moved by 10% or more. Searching 26 crossings in all coordinates changed their barriers by about 20% of their mean, and lowered 5 by over 0.1 eV. In a small cell, VASP's HSE06 repeated 172 sums of the two relaxation energies to 0.3% of their mean in the wider gaps, and to 0.5% in the narrower. In one more it ended in another electronic state, and was 55% higher. A barrier that rests on an extended curve is rough. Searching 61 defects again, with three times the random moves, found a lower state at 7 of their 183 stable charges (4%).", "definitions": "Q is the mass-weighted distance along the straight line from the higher charge's minimum (x = 0) to the lower's (x = 1). A charge's relaxation energy is its energy at the other's structure above its own minimum. Its phonon energy is from the cell's curvature along Q about that minimum, and its Huang–Rhys factor counts the phonons in its relaxation. A barrier on the curves is the least classical energy at which the two states meet, with the carrier at its band's edge. Tunnelling or a crossing off the line can make a real activation energy far lower, and a repulsive centre's field adds to it. Marcus's is (released − λ)²/4λ, for the mean relaxation energy λ, where the two are within twofold. A capture is inverted if it releases more than the final charge's relaxation energy. Light's energies are vertical ones, between the level and that band's edge. They're given where they lie in the gap and both charges keep the carrier on the defect, and don't show that it glows. A width is at half height, for a Gaussian. It takes one vibration along the line for all those in the cell, and so is narrower than they would give wherever soft and stiff ones both take part. A cross-section is for direct capture by many phonons alone, into one final structure, and is the coefficient over √(3kT/m), with the density-of-states mass. It leaves out capture through excited or hydrogen-like states, other vibrations, Auger capture and light, so a real one can be far larger. The carrier is taken to be in its band, though many oxides trap holes by themselves. A host's atom between the sites, with an empty site beside it, has sometimes just swung aside by about 1 Å, with its bonds whole. A small v is a vacancy.", "notes_with_values_in_HSE06_unless_they_name_another_method": ["In this host HSE06 traps a hole with no defect, about 0.11 eV from its band's edge. So a defect binds one only by as much as its level is deeper than that.", "Some of these results are doubtful; see the notes after them."], "band_gap_eV": {"HSE06": 5.72, "DD-r²SCAN": 6.58, "HISS": 6.58, "r²SCAN": 4.59}, "level_above_valence_band_eV": {"HSE06": 2.39, "DD-r²SCAN": 2.83, "HISS": 2.92, "r²SCAN": 1.64}, "distance_between_the_minima_u½Å": {"HSE06": 2.81, "DD-r²SCAN": 2.74, "HISS": 2.74, "r²SCAN": 2.78}, "longest_move_of_an_atom_Å": {"HSE06": 1.02, "DD-r²SCAN": 1.02, "HISS": 1.02, "r²SCAN": 1.02}, "part_of_each_relaxation_energy_from_ions_beyond_the_cell_eV": 0.28, "states": [{"charge": 0, "net_spin_μB": 1, "structure_in_HSE06": "One Si lies 0.76 Å from a 7-fold site of Hf, with 3 O at 1.63 to 1.66 Å and 1 H at 1.90 Å. One H lies between the sites, with 1 O at 1.00 Å. Those two atoms are 1.90 Å apart.", "relaxation_is_a_rough_one_from_an_extended_curve_in": "r²SCAN", "relaxation_energy_eV": {"HSE06": 2.18, "DD-r²SCAN": 2.3, "HISS": 2.55, "r²SCAN": 1.75}, "phonon_energy_meV": {"HSE06": 128, "DD-r²SCAN": 140, "HISS": 145, "r²SCAN": 122}, "Huang_Rhys_factor": {"HSE06": 18.0, "DD-r²SCAN": 18.0, "HISS": 19.0, "r²SCAN": 15.0}}, {"charge": -1, "net_spin_μB": 0, "structure_in_HSE06": "One Si lies 0.77 Å from a 7-fold site of Hf, with 1 H at 1.40 Å and 3 O at 1.63 to 1.65 Å. One H lies between the sites, with 1 Si at 1.40 Å and 4 O at 2.05 to 2.28 Å. Those two atoms are 1.40 Å apart.", "relaxation_energy_eV": {"HSE06": 2.72, "DD-r²SCAN": 2.94, "HISS": 3.05, "r²SCAN": 2.63}, "phonon_energy_meV": {"HSE06": 54, "DD-r²SCAN": 59, "HISS": 60, "r²SCAN": 54}, "Huang_Rhys_factor": {"HSE06": 48.0, "DD-r²SCAN": 48.0, "HISS": 50.0, "r²SCAN": 47.0}}], "electron_capture": {"reaction": "Si_Hf–H_i(0) + e⁻ → Si_Hf–H_i(-1)", "centre": "neutral", "energy_released_eV": {"HSE06": 3.33, "DD-r²SCAN": 3.75, "HISS": 3.66, "r²SCAN": 2.94}, "barrier_on_the_curves_eV": {"r²SCAN": 0.04}, "Marcus's_barrier_eV": {"HSE06": 0.08, "DD-r²SCAN": 0.12, "HISS": 0.07, "r²SCAN": 0.06}, "emitted_light_eV": {"HSE06": 0.61, "DD-r²SCAN": 0.82, "HISS": 0.61, "r²SCAN": 0.31}, "its_width_at_0_K_eV": {"DD-r²SCAN": 0.59}, "absorbed_light_that_frees_the_carrier_eV": {"HSE06": 5.5, "DD-r²SCAN": 6.05, "HISS": 6.21}, "direct_multiphonon_cross_section_at_300_K_cm²": {"HSE06": 2.8e-16, "DD-r²SCAN": 5.8e-17, "HISS": 3.3e-16, "r²SCAN": 1.7e-15}, "its_range_among_the_hybrids_in_decades": 0.8, "in_HSE06": {"coupling_eV_per_u½Å": 0.014, "coupling_taken_at": "Si_Hf–H_i(-1)", "Sommerfeld_factor_at_300_K": 1.0, "coefficient_at_300_K_cm³_per_s": 2.6e-09, "cross_section_cm²": {"150 K": 3.8e-16, "450 K": 2.6e-16}, "its_activation_energy_near_300_K_eV": -0.01}}, "hole_capture": {"reaction": "Si_Hf–H_i(-1) + h⁺ → Si_Hf–H_i(0)", "centre": "attractive", "energy_released_eV": {"HSE06": 2.39, "DD-r²SCAN": 2.83, "HISS": 2.92, "r²SCAN": 1.64}, "barrier_rests_on_an_extended_curve_in": "HISS and r²SCAN", "barrier_on_the_curves_eV": {"HSE06": 0.02, "HISS": 0.04, "r²SCAN": 0.01}, "Marcus's_barrier_eV": {"HSE06": 0.0, "DD-r²SCAN": 0.0, "HISS": 0.0, "r²SCAN": 0.03}, "emitted_light_eV": {"HSE06": 0.22, "DD-r²SCAN": 0.53, "HISS": 0.37}, "absorbed_light_that_frees_the_carrier_eV": {"HSE06": 5.11, "DD-r²SCAN": 5.76, "HISS": 5.97, "r²SCAN": 4.27}, "doubts_on_the_cross_section": "A value over 1.4e-14 cm² passes what s-wave scattering allows at 300 K, so it only shows that the capture is very fast.", "direct_multiphonon_cross_section_at_300_K_cm²": {"HSE06": 1.9e-13, "DD-r²SCAN": 1.5e-14, "HISS": 9.8e-14, "r²SCAN": 3.6e-13}, "its_range_among_the_hybrids_in_decades": 1.1, "in_HSE06": {"coupling_eV_per_u½Å": 0.027, "coupling_taken_at": "Si_Hf–H_i(0)", "Sommerfeld_factor_at_300_K": 15.0, "coefficient_at_300_K_cm³_per_s": 1.2e-06, "cross_section_cm²": {"150 K": 3.6e-13, "450 K": 1.3e-13}, "its_activation_energy_near_300_K_eV": -0.02}}, "agreement_between_methods": {"the_level_lies": {"in the gap's lower half": "HSE06, DD-r²SCAN, HISS and r²SCAN"}, "the_lower_barrier_on_the_curves_is": {"the hole's": "HSE06, DD-r²SCAN and HISS", "neither, within 0.05 eV or both too high": "r²SCAN"}, "the_electron's_capture_is": {"inverted": "HSE06, DD-r²SCAN, HISS and r²SCAN"}, "the_hole's_capture_is": {"inverted": "HSE06, DD-r²SCAN and HISS", "not inverted": "r²SCAN"}, "range_of_λ_among_the_hybrids_as_percent_of_its_mean": 14}, "atoms_in_HSE06": {"orbital_that_takes_the_carrier": "By Löwdin's projections at x = 0.44 and one k-point, which can make like atoms differ, it has 26% on Si1 (mostly p), 26% on O1 (mostly p), 14% on H1 (mostly s) and 5% on O4 (mostly p), and 1% on the half of the atoms that is furthest from the defect.", "bonds_and_near_distances_that_change_most_Å_from_0_to_-1": ["O1–H1 0.999 → 2.046", "Si1–H1 1.896 → 1.401", "O1–Hf3 2.225 → 2.059", "O1–Hf2 2.225 → 2.110", "O1–Hf1 2.159 → 2.066", "Hf3–O9 2.021 → 2.092"], "columns": "atom | place at x = 0, in Å from the defect's middle | move to x = 1, in Å | moments at x = 0 and 1, in μB | Bader charges likewise", "nearest_atoms": ["H1 | -0.50 0.58 -0.56 | -0.25 -0.74 0.65 | 0.10 0.00 | 0.49 -0.66", "Si1 | 0.50 -0.58 0.56 | 0.04 0.04 -0.06 | 0.45 0.00 | 2.57 3.16", "O1 | -0.89 1.23 -1.21 | -0.03 0.09 -0.11 | 0.09 0.00 | -1.31 -1.35", "O2 | 1.01 -1.83 -0.36 | 0.05 0.04 -0.06 | 0.05 0.00 | -1.55 -1.55", "O3 | 0.68 -1.02 2.13 | -0.01 -0.01 -0.06 | 0.03 0.00 | -1.54 -1.55", "O4 | 1.65 0.61 0.55 | 0.02 0.03 -0.02 | 0.08 0.00 | -1.53 -1.55", "O5 | -1.34 1.36 1.51 | -0.05 0.03 0.05 | 0.03 0.00 | -1.37 -1.35", "O6 | -1.38 -1.45 -1.50 | -0.03 -0.06 -0.03 | 0.02 0.00 | -1.37 -1.36", "O7 | -1.74 -1.50 1.35 | -0.16 -0.09 0.09 | 0.04 0.00 | -1.39 -1.37", "Hf1 | -2.42 2.29 -0.11 | 0.06 -0.05 -0.04 | 0.01 0.00 | 2.78 2.77", "Hf2 | -1.98 0.09 -2.78 | 0.05 0.04 0.04 | 0.01 0.00 | 2.77 2.76", "Hf3 | 0.28 2.73 -2.36 | -0.04 -0.05 0.03 | 0.01 0.00 | 2.77 2.77", "O8 | -3.15 1.61 -2.03 | -0.10 -0.07 0.02 | 0.01 0.00 | -1.36 -1.36", "O9 | 1.46 4.22 -3.04 | -0.02 0.01 0.01 | 0.00 0.00 | -1.36 -1.37"]}, "curves_in_HSE06": {"columns": "x | Q in u½Å | the cell's energy in eV above its own minimum, of Si_Hf–H_i(0) | of Si_Hf–H_i(-1). Brackets mark a point that the curve leaves out, as one charge's electrons are changing their state there or before it, and a dash one that wasn't obtained.", "points": ["-0.31 | -0.88 | 2.631 | 5.906", "-0.24 | -0.69 | 1.434 | 4.593", "-0.17 | -0.49 | 0.622 | 3.624", "-0.13 | -0.36 | 0.304 | 3.183", "0.00 | 0.00 | 0.000 | 2.432", "0.11 | 0.31 | 0.126 | 2.045", "0.22 | 0.62 | 0.372 | 1.700", "0.33 | 0.94 | 0.627 | 1.335", "0.44 | 1.25 | 0.858 | 0.964", "0.56 | 1.56 | 1.071 | 0.624", "0.67 | 1.87 | 1.277 | 0.347", "0.78 | 2.19 | 1.485 | 0.150", "0.89 | 2.50 | 1.693 | 0.036", "1.00 | 2.81 | 1.891 | 0.000", "1.22 | 3.42 | 2.224 | 0.121", "1.49 | 4.18 | 2.626 | 0.602", "1.74 | 4.89 | (3.102) | 1.437", "1.97 | 5.55 | – | 2.589"]}, "host_crystal": {"primitive_cell_Å": ["5.1136 0.0000 -0.0068", "0.0000 5.1816 0.0000", "-0.8647 0.0000 5.2237"], "supercell_matrix": [[-1, 2, -1], [1, 2, 1], [2, -1, -1]], "nearest_image_Å": 12.4, "means_over_directions_in_r²SCAN": {"optical_permittivity": 4.55, "static_permittivity": 17.6, "mean_longitudinal_optical_phonon_meV": 83}, "masses_of_one_band_and_valley_in_HSE06": {"electron": {"density_of_states": 1.6, "harmonic_mean": 1.3}, "hole": {"density_of_states": 3.1, "harmonic_mean": 2.7}}}, "notes_on_the_results": {"notes_with_values_in_HSE06_unless_they_name_another_method": ["Si_Hf–H_i(0) is never the lowest charge (a negative U), by at least 1.09 eV: +1 and -1 are equal at 3.48 eV from the valence band's edge.", "In HSE06, DD-r²SCAN, HISS and r²SCAN an atom moves by over 0.6 Å, so one straight vibration describes the change only roughly."]}, "run_times": ["HSE06 relaxation and search for lower electronic states in our DFT code, 3 runs (145 atoms): 28 to 33 s each on one H100.", "HSE06 in our DFT code: both charges' relaxations, the points of both curves, and the searches for lower electronic states (145 atoms): 273 s on one H100.", "HSE06 relaxation of the perfect supercell, and band edges in the primitive cell, in our DFT code (144 atoms): 19 s on one H200.", "HSE06 electron–phonon couplings with the band edges in our DFT code (145 atoms): 162 s on one H100.", "DD-r²SCAN in our DFT code: both charges' relaxations, the points of both curves, and the searches for lower electronic states (145 atoms): 323 s on one H100.", "DD-r²SCAN relaxation of the perfect supercell, and band edges in the primitive cell, in our DFT code (144 atoms): 17 s on one H200.", "HISS in our DFT code: both charges' relaxations, the points of both curves, and the searches for lower electronic states (145 atoms): 331 s on one H100.", "HISS relaxation of the perfect supercell, and band edges in the primitive cell, in our DFT code (144 atoms): 49 s on one H200.", "r²SCAN in our DFT code: both charges' relaxations, the points of both curves, and the searches for lower electronic states (145 atoms): 1,531 s on 32 vCPUs (AMD EPYC 9755).", "r²SCAN relaxation of the perfect supercell, and band edges in the primitive cell, in our DFT code (144 atoms): 20 s on 32 vCPUs (AMD EPYC)."]}